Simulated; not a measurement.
{"formula": "La2Pd3AlSn4", "space_group": "P-4m2", "property": "plasma frequency and Fermi velocity", "method": {"name": "r²SCAN", "program": "The DFT code and BoltzTraP2 26.3.1", "known_error": "In our tests on 28 metals, its plasma frequencies missed the measured ones by 13% in the median and were mostly too high, most of all in the magnets Fe and FeSn, at 1.7 and 2.6 times the measured."}, "notes": ["BoltzTraP2 interpolated the bands from 594 irreducible k-points. The sums over the Fermi surface are at 300 K, without spin–orbit coupling. The plasma frequency is Drude's, unscreened. All electrons are taken to have one mean free path λ, which isn't calculated. Correlations that make electrons heavier are left out."], "structure": {"cell": {"a": 4.445, "c": 11.581}, "sites": [["La", "2g", 0, 0.5, 0.252], ["Pd", "1a", 0, 0, 0], ["Pd", "2g", 0, 0.5, 0.635], ["Al", "1b", 0.5, 0.5, 0], ["Sn", "1c", 0.5, 0.5, 0.5], ["Sn", "1d", 0, 0, 0.5], ["Sn", "2g", 0, 0.5, 0.8612]], "relaxed_in": "r²SCAN", "starting_structure": "a calculated one from the Alexandria database"}, "values": {"plasma_frequency_eV": 3.99, "rms_fermi_velocity_1e5_m_per_s": 6.26, "resistivity_times_mean_free_path_1e-16_ohm_m2": 20.4, "lowest_plasma_frequency_eV": 2.75, "highest_plasma_frequency_eV": 4.49, "resistivity_times_mean_free_path_along_best_axis_1e-16_ohm_m2": 16.9, "resistivity_times_mean_free_path_along_worst_axis_1e-16_ohm_m2": 34.6}, "ground_state": {"method": "r²SCAN", "program": "dft", "energy_above_hull_meV_per_atom": 71, "magnetic_order": "none"}, "notes_on_the_results": {"notes": ["The plasma frequency is 4.49 eV in the ab plane and 2.75 along c, with a root mean square of 3.99. On their own k-mesh, these sums have 0.36 states per eV and atom at the Fermi level.", "The resistivity times λ is 16.9 × 10⁻¹⁶ Ω m² in the ab plane and 34.6 along c, with a harmonic mean of 20.4."]}, "run_times": {"this_property": ["r²SCAN single point with band energies (10 atoms, 196 k-points, bands at 45 k-points): 54 s on 4 vCPUs (Intel Xeon).", "r²SCAN single point with band energies, 6 runs (10 atoms, 196 k-points): from 8 s (bands at 105 k-points) to 68 s (bands at 594 k-points) on 16 vCPUs, summing to 4.1 min.", "BoltzTraP2, band interpolation and Boltzmann transport, 4 runs (10 atoms, 5 bands): from 3 s (45 irreducible k-points) to 5 s (594 irreducible k-points) on 4 vCPUs (AMD EPYC), summing to 16 s.", "Together these used 70 vCPU-minutes."]}}